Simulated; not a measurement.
{"formula": "CaScNi4", "space_group": "F-43m", "property": "optical response and colour of a metal", "method": {"name": "r²SCAN", "program": "dft", "known_error": "In our tests on 21 metals, its reflectance near 633 nm missed the measured one by 4 percentage points in the median, but by 19 to 28 in copper, TiN and AuAl₂, and in an earlier test by 38 in VN."}, "notes": ["The spectrum is that of independent particles, without local fields or spin–orbit coupling. The free electrons' damping isn't calculated, but taken as 0.1 eV. The transitions between bands are smeared by 0.1 eV, and their lifetimes, which would smooth peaks and dips, are left out.", "A reflectance is a flat surface's at normal incidence, and the colour is that of its mirror reflection in daylight. They and ε are means over polarisations. The film is free-standing and has that mean ε, and the sunlight is AM1.5G. The sphere is far smaller than the wavelength, and a value for a range is a mean over photon energy. The dip is the lowest clear local minimum from 390 to 750 nm, and its place is only rough.", "The lowest plasmon is taken as the first energy at which ε₁ rises through zero with an ε₂ under 2, or under 5 if that zero is sharp. The strongest peak of energy loss can lie far higher. Over 8 eV ε₁ often grazes zero, so the plasmon can be many eV wide, and another zero could have counted. Its energy hasn't been tested against measurement."], "structure": {"cell": {"a": 6.974}, "sites": [["Ca", "4a", 0, 0, 0], ["Sc", "4c", 0.25, 0.25, 0.25], ["Ni", "16e", 0.6245, 0.6245, 0.6245]], "relaxed_in": "r²SCAN", "starting_structure": "a calculated one from the Alexandria database"}, "values": {"unscreened_plasma_energy_of_free_electrons_eV": 3.69, "lowest_plasmon_eV": 9.56, "interband_onset_eV": null, "reflectance_percent": {"450 nm": 51, "550 nm": 61, "633 nm": 58, "650 nm": 58}, "permittivity_at_633_nm": {"ε1": -4.5, "ε2": 20}, "dip_in_reflectance": {"wavelength_nm": 430, "reflectance_percent": 49}, "interband_ε2": {"0.5 eV": 58, "0.75 eV": 77, "1 eV": 52, "1.25 eV": 28, "1.5 eV": 30, "2 eV": 20, "3 eV": 13, "5 eV": 7.2}, "plasmonic_quality_−ε1/ε2_at_633_nm": 0.23, "colour_CIELAB": {"L*": 82, "a*": -5, "b*": 7, "C*": 8}, "sunlight_absorbed_by_an_opaque_piece_percent": 36, "daylight_through_a_10_nm_film_percent": 24, "absorption_of_a_small_sphere_in_water_um2_per_um3": {"400 to 700 nm": 18, "700 to 1350 nm": 4.5}, "mean_interband_ε2_from_800_to_2500_nm": 49}, "ground_state": {"method": "r²SCAN", "program": "dft", "energy_above_hull_meV_per_atom": 44, "magnetic_order": "none"}, "notes_on_the_results": {"notes": ["The mean ε₁ first rises through zero at 0.57 eV, but with an ε₂ of 66 that is too damped to count as a plasmon. The lowest zero that is sharp, or has little loss, is the plasmon at 9.56 eV.", "Up to 8 eV, the mean ε₂ of the transitions between bands has a local peak of 77 at 0.8 eV. It is already over 1 at 0.3 eV, the lowest energy that is looked at, so no onset is given. A clear window, in which it stays under 1 just above the plasmon, is looked for only where the plasmon lies under 5 eV.", "The absorption of a small sphere of it in water has no strong, clear peak between 0.5 and 5 eV, but rises to 74 μm² per μm³ by 5 eV. The sphere's plasmon needs ε₁ near −3.5 and a small ε₂."]}, "run_times": {"this_property": ["r²SCAN single point with independent-particle optics (6 atoms, 9×9×9 k-mesh, 104 bands, k·p interpolation between the k-points): 44 s on 4 vCPUs (AMD EPYC)."]}}